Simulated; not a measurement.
{"formula": "BaIrF6", "space_group": "R-3", "property": "electric field gradients and quadrupole couplings", "method": {"name": "r²SCAN", "program": "dft", "known_error": "These runs use the DFT code's usual PAW data, as the ground state did."}, "notes": ["The gradients are for atoms at rest. Vzz is the tensor's principal value of largest size. A coupling is the size of eQVzz/h, for the isotope's tabulated quadrupole moment Q (Stone, IAEA, INDC(NDS)-0833, 2021).", "Spin–orbit coupling is left out, which can move the gradients at and beside Ir. In our tests it moved some heavy elements' by next to nothing, and Bi's in Bi₂Se₃ by over half.", "The gradients are those of the magnetic state, whose order, uneven filling of the orbitals or slight distortion can give a site a gradient or an asymmetry that the structure's symmetry forbids. Where it makes a site's atoms differ, the largest is given. An NQR line leaves out the hyperfine field of that order, which would split it.", "The gradient at Ir depends on how its open d shell is filled, which spin–orbit coupling, left out here, can change. In our tests on four salts of Fe with nearly degenerate d orbitals, the splittings were mostly 1.6 to 3 times too large.", "The remaining notes are on the crystal's structure and ground state.", "A crystal with this formula and space group has been made, but this one began from another, predicted structure, and needn't have the same arrangement of atoms.", "The magnetic orders were compared without spin–orbit coupling, which is strong on Ir, and can change which is lowest.", "r²SCAN can choose the wrong magnetic order, or give one to a crystal that really has none."], "caution": "The crystal's structure or ground state is in some doubt; see the notes after the results.", "structure": {"cell": {"a": 5.422, "c": 15.48}, "sites": [["Ba", "3a", 0, 0, 0], ["Ir", "3b", 0, 0, 0.5], ["F", "18f", 0.0168, 0.4225, 0.0917]], "relaxed_in": "r²SCAN", "starting_structure": "a calculated one from the Alexandria database"}, "values": {"sites": {"Ba": {"Vzz_1e21_V_per_m2": 4.77, "asymmetry": 0.0, "isotope": "137Ba", "quadrupole_coupling_size_MHz": 27.2, "highest_NQR_line_MHz": 13.6}, "Ir": {"Vzz_1e21_V_per_m2": 45.7, "asymmetry": 0.0, "Vzz_axis": "along c", "isotope": "191Ir", "quadrupole_coupling_size_MHz": 902, "highest_NQR_line_MHz": 451}, "F": {"Vzz_1e21_V_per_m2": 16.2, "asymmetry": 0.17}}}, "ground_state": {"method": "r²SCAN", "program": "dft", "energy_above_hull_meV_per_atom": 68, "magnetic_order": "ferromagnetic", "kind_of_order_is_decided_in_this_method": false}, "notes_on_the_results": {"notes": ["By Löwdin's projections in the DFT code, Ir's d orbitals hold 6.73 electrons, and dxy + dx²−y² − (dxz + dyz)/2 − dz² is +0.65, with z along the axis of Vzz. These counts move charge from anions to cations, so they compare only between sites with like neighbours, and to about 0.03 electron. A positive imbalance makes Vzz more positive, but uneven p orbitals, which aren't counted, often outweigh it.", "The gradient at Ir is less sure than the known error says.", "The remaining notes are on the crystal's structure and ground state.", "The crystal lies 68 meV per atom above another structure of this formula, a measured one (COD 2016268) in space group R-3 too but with its atoms arranged differently.", "The magnetic order is undecided, since the lowest states are too close to rank with confidence.", "The gap depends on the order: in r²SCAN and on the same k-points, another state, with opposed spins and no net moment, has a gap that is 0.12 eV wider.", "Without a U, the gap in r²SCAN of a compound with moments on an open d shell can be several times too narrow.", "We don't give the band gap with spin–orbit coupling, which is in doubt."]}, "run_times": {"this_property": ["r²SCAN single point with electric field gradients (8 atoms, 400 k-points, spin-polarised): 76 s on 4 vCPUs (Intel Xeon).", "r²SCAN single point (8 atoms, 400 k-points, spin-polarised): 40 s on 4 vCPUs (AMD EPYC).", "Together these used 7.7 vCPU-minutes."]}}